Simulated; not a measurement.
{"formula": "YMgAg", "space_group": "P-62m", "property": "electric field gradients and quadrupole couplings", "method": {"name": "r²SCAN", "program": "dft", "known_error": "In our tests on 74 crystals, 83 quadrupole couplings of various elements lay typically 10% from the measured ones, and within 25% four times in five, though small ones can be far off."}, "notes": ["The gradients are for atoms at rest. Vzz is the tensor's principal value of largest size. A coupling is the size of eQVzz/h, for the isotope's tabulated quadrupole moment Q (Stone, IAEA, INDC(NDS)-0833, 2021). A site's number counts its element's sites in the structure's order."], "caution": "Some of these results are doubtful; see the notes after them.", "structure": {"cell": {"a": 7.699, "c": 4.118}, "sites": [["Y", "3f", 0.413, 0, 0], ["Mg", "3g", 0.7552, 0, 0.5], ["Ag", "1a", 0, 0, 0], ["Ag", "2d", "1/3", "2/3", 0.5]], "relaxed_in": "r²SCAN", "starting_structure": "a measured one from the Crystallography Open Database"}, "values": {"sites": {"Y": {"Vzz_1e21_V_per_m2": 2.49, "asymmetry": 0.43}, "Mg": {"Vzz_1e21_V_per_m2": 0.16, "asymmetry": 0.89, "Vzz_axis": "along c", "isotope": "25Mg", "quadrupole_coupling_size_MHz": 0.758, "highest_NQR_line_MHz": 0.204}, "Ag1": {"Vzz_1e21_V_per_m2": 1.58, "asymmetry": 0.0}, "Ag2": {"Vzz_1e21_V_per_m2": 5.36, "asymmetry": 0.0}}}, "ground_state": {"method": "r²SCAN", "program": "dft", "energy_above_hull_meV_per_atom": 0, "magnetic_order": "none"}, "notes_on_the_results": {"notes": ["At Mg, a coarser mesh of k-points changes the gradient by 14%.", "At Y, Ag1 and Ag2, a coarser mesh of k-points may change the gradient by up to a quarter, or by 0.04 × 10²¹ V/m² where it is small.", "Where the asymmetry is near 1, Vzz's sign and axis say little."]}, "run_times": {"this_property": ["r²SCAN single point with electric field gradients (9 atoms, 2,420 k-points): 16 s on 16 vCPUs (AMD EPYC).", "r²SCAN single point with electric field gradients (9 atoms, 1,296 k-points): 25 s on 4 vCPUs (AMD EPYC).", "Together these used 5.9 vCPU-minutes."]}}